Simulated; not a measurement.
{"series": "Pd in elemental metals, between the sites", "what_changes": "the host", "about": "These values are gathered from the members' own records, and the series may have further members that aren't given here. A pair of members is compared in the methods that have both. The methods disagree on it if two put it in opposite orders, each by more than any stated margin, and it's otherwise too close to tell if one is within that margin. Signs are counted likewise. A percentage is null where the mean size is within the margin. Agreement between methods doesn't show that they're right.", "quantities": [{"quantity": "the solution energy from the guest's element, in eV", "methods_and_checks": [{"for": ["Ti", "Zr", "Nb", "Hf", "Ta", "β-Ta", "β-W"], "about": "Calculated in the DFT code at 0 K, at r²SCAN's structures, which began from a learned potential's search. The other methods are single points. These solution energies haven't been checked against measurements."}, {"for": ["V"], "about": "The other methods are single points. These solution energies haven't been checked against measurements."}], "members": [{"member": "Ti", "r²SCAN": 1.2, "PBEsol": 1.15, "RPBE": 1.33, "optB86b-vdW": 1.18}, {"member": "V"}, {"member": "Zr", "r²SCAN": 0.79, "PBEsol": 0.8, "RPBE": 0.91, "optB86b-vdW": 0.85}, {"member": "Nb", "r²SCAN": 2.35, "PBEsol": 2.7, "RPBE": 2.48, "optB86b-vdW": 2.65}, {"member": "Hf", "r²SCAN": 1.77, "PBEsol": 1.77, "RPBE": 1.72, "optB86b-vdW": 1.78}, {"member": "Ta", "r²SCAN": 3.26, "PBEsol": 3.6, "RPBE": 3.27, "optB86b-vdW": 3.53}, {"member": "β-Ta", "r²SCAN": 2.51, "PBEsol": 2.45, "RPBE": 2.44, "optB86b-vdW": 2.41}, {"member": "β-W", "r²SCAN": 7.61, "PBEsol": 7.29, "RPBE": 7.12, "optB86b-vdW": 7.14}]}, {"quantity": "the migration barrier as an interstitial, along the easiest direction, in eV", "methods_and_checks": [{"for": ["Ti", "Zr", "Nb", "Hf", "Ta", "β-Ta", "β-W"], "about": "Calculated in the DFT code at 0 K, at r²SCAN's structures, which began from a learned potential's search. The other methods are single points. Fast diffusers' activation energies in Ti and Zr were on average 24% off the measured ones. That misses our mark for the values."}, {"for": ["V"], "about": "The other methods are single points. Fast diffusers' activation energies in Ti and Zr were on average 24% off the measured ones. That misses our mark for the values."}], "members": [{"member": "Ti", "note": "Its own record lists a doubt.", "r²SCAN": 0.38, "PBEsol": 0.4, "RPBE": 0.33, "optB86b-vdW": 0.38}, {"member": "V"}, {"member": "Zr", "r²SCAN": 0.19, "PBEsol": 0.18, "RPBE": 0.11, "optB86b-vdW": 0.16}, {"member": "Nb", "r²SCAN": 0.21, "PBEsol": 0.22, "RPBE": 0.2, "optB86b-vdW": 0.21}, {"member": "Hf", "r²SCAN": 0.03, "PBEsol": 0.03, "RPBE": 0.04, "optB86b-vdW": 0.03}, {"member": "Ta", "r²SCAN": 0.14, "PBEsol": 0.16, "RPBE": 0.14, "optB86b-vdW": 0.15}, {"member": "β-Ta", "r²SCAN": 1.23, "PBEsol": 1.1, "RPBE": 1.11, "optB86b-vdW": 1.08}, {"member": "β-W", "r²SCAN": 0.42, "PBEsol": 0.41, "RPBE": 0.43, "optB86b-vdW": 0.42}]}]}